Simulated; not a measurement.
{"formula": "TaNb2Ir", "space_group": "P4_2/mmc", "property": "plasma frequency and Fermi velocity", "method": {"name": "r²SCAN", "program": "The DFT code and BoltzTraP2 26.3.1", "known_error": "In our tests on 28 metals, its plasma frequencies missed the measured ones by 13% in the median and were mostly too high, most of all in the magnets Fe and FeSn, at 1.7 and 2.6 times the measured."}, "notes": ["BoltzTraP2 interpolated the bands from 360 irreducible k-points. The sums over the Fermi surface are at 300 K, without spin–orbit coupling. The plasma frequency is Drude's, unscreened. All electrons are taken to have one mean free path λ, which isn't calculated. Correlations that make electrons heavier are left out."], "structure": {"cell": {"a": 5.13, "c": 5.181}, "sites": [["Ta", "2e", 0, 0, 0.25], ["Nb", "4k", 0.2492, 0.5, 0.5], ["Ir", "2c", 0, 0.5, 0]], "relaxed_in": "r²SCAN", "starting_structure": "a calculated one from the Open Quantum Materials Database"}, "values": {"plasma_frequency_eV": 4.04, "rms_fermi_velocity_1e5_m_per_s": 4.86, "resistivity_times_mean_free_path_1e-16_ohm_m2": 15.4, "lowest_plasma_frequency_eV": 4.03, "highest_plasma_frequency_eV": 4.05, "resistivity_times_mean_free_path_along_best_axis_1e-16_ohm_m2": 15.1, "resistivity_times_mean_free_path_along_worst_axis_1e-16_ohm_m2": 15.5}, "ground_state": {"method": "r²SCAN", "program": "dft", "energy_above_hull_meV_per_atom": 0, "magnetic_order": "none"}, "notes_on_the_results": {"notes": ["The plasma frequency is 4.05 eV in the ab plane and 4.03 along c, with a root mean square of 4.04. On their own k-mesh, these sums have 0.45 states per eV and atom at the Fermi level.", "The resistivity times λ is 15.5 × 10⁻¹⁶ Ω m² in the ab plane and 15.1 along c, with a harmonic mean of 15.4."]}, "run_times": {"this_property": ["r²SCAN single point with band energies, 2 runs (8 atoms, 320 k-points): 13 s (bands at 70 k-points) and 16 s (bands at 150 k-points) on 4 vCPUs (AMD EPYC).", "r²SCAN single point with band energies, 3 runs (8 atoms, 320 k-points): from 8 s (bands at 360 k-points) to 15 s (bands at 320 k-points) on 16 vCPUs (AMD EPYC), summing to 36 s.", "BoltzTraP2, band interpolation and Boltzmann transport, 3 runs (8 atoms, 7 bands): from 5 s (150 irreducible k-points) to 8 s (360 irreducible k-points) on 4 vCPUs (AMD EPYC), summing to 19 s.", "Together these used 13 vCPU-minutes."]}}